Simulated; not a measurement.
{"formula": "K2Sb2SeS3", "space_group": "P1", "property": "orbital make-up of the electronic states", "method": {"name": "r²SCAN+rVV10, with Löwdin's projections of the states", "program": "our DFT code", "known_error": "In our tests on 61 crystals, our DFT code and VASP agreed within 0.05 eV on a centre and 1 point on a share nine times in ten, but another choice of orbitals often changes a share by 10 to 60% of itself, and typically moves a centre by 0.1 eV, or by 0.3 for an early metal's d and 0.7 for a metal's p."}, "notes": ["Our DFT code projects the states on free atoms' orbitals, made orthogonal by Löwdin's method, and our own script averages over energy, so counts and shares are approximate.", "A shell's centre is the mean energy of the middle 80% of its filled states, over all its element's atoms, and its marks are the means around their 10% and 90% points. Its count includes its share of the bonds, so a formally empty shell has one too.", "Energies are from the valence-band top, and states are counted down to −17 eV. A shell may have gaps between its marks, so its centre is a mean and needn't be a level. Weight in a distant band can pull a mark far out, and the centre too.", "The shares of the highest filled and the lowest empty state are means over any states that are degenerate with them. Those within 0.3 eV can differ, since a flatter band nearby can outweigh that state.", "The rest of the states lies in shells that aren't named, such as most elements' outer s, or in no orbital, as between the atoms. Most metals' empty p shells aren't projected on, so their neighbours' counts and shares take in part of that weight.", "These states are calculated without spin–orbit coupling, which would split Sb 5p and Se 4p.", "The remaining notes are on the crystal's structure and ground state.", "The gap in r²SCAN+rVV10 is typically 20 to 30% too narrow, by our tests."], "structure": {"cell": {"a": 6.28, "b": 6.396, "c": 6.95, "alpha": 112.73, "beta": 110.65, "gamma": 91.19}, "sites": [["K", "1a", 0, 0, 0], ["K", "1a", 0.2871, 0.7205, 0.5068], ["Sb", "1a", 0.5465, 0.4517, 0.9992], ["Sb", "1a", 0.7295, 0.2581, 0.483], ["Se", "1a", 0.9428, 0.4864, 0.9687], ["S", "1a", 0.362, 0.2305, 0.5257], ["S", "1a", 0.5062, 0.081, 0.0167], ["S", "1a", 0.767, 0.6306, 0.4644]], "relaxed_in": "r²SCAN+rVV10", "starting_structure": "a calculated one from the Open Quantum Materials Database"}, "values": {"filled_shells": {"K 3p": {"electrons_per_atom": 6.0, "centre_eV": -13.18, "lower_mark_eV": -13.4, "upper_mark_eV": -12.8}, "Sb 5s": {"electrons_per_atom": 1.8, "centre_eV": -8.35, "lower_mark_eV": -13.5, "upper_mark_eV": -1.7}, "Sb 5p": {"electrons_per_atom": 2.5, "centre_eV": null, "lower_mark_eV": null, "upper_mark_eV": -1.3}, "Se 4p": {"electrons_per_atom": 4.7, "centre_eV": -1.91, "lower_mark_eV": -4.8, "upper_mark_eV": -0.6}, "S 3p": {"electrons_per_atom": 4.8, "centre_eV": -2.21, "lower_mark_eV": -5.0, "upper_mark_eV": -0.8}}, "shares_within_0.3_eV_of_the_valence_band_top_percent": {"S 3p": 47, "Se 4p": 22, "Sb 5p": 15, "Sb 5s": 14, "the rest": 3}, "shares_within_0.3_eV_of_the_conduction_band_bottom_percent": {"Sb 5p": 51, "S 3p": 17, "Se 4p": 11, "Sb 5s": 6, "the rest": 14}, "shares_of_the_highest_filled_state_percent": {"S 3p": 45, "Se 4p": 20, "Sb 5s": 17, "Sb 5p": 15, "the rest": 3}, "shares_of_the_lowest_empty_state_percent": {"Sb 5p": 49, "S 3p": 16, "Se 4p": 14, "Sb 5s": 8, "the rest": 13}}, "ground_state": {"method": "r²SCAN+rVV10", "program": "our DFT code", "energy_above_hull_meV_per_atom": 4, "magnetic_order": "none"}, "notes_on_the_results": {"notes": ["Part of Sb 5p lies far down, among the s bands, which pull its lower mark down to −11.3 eV, and can pull its centre too, which comes out at −3.93 eV, so neither is given as a value.", "The highest energy at which K 3p holds most of the states is −12.78 eV, with no empty range between that and the next filled states."]}, "run_times": {"this_property": ["Our DFT code, r²SCAN+rVV10 single point with density of states (8 atoms, 5×5×5 k-mesh, 10×10×10 k-mesh for the density of states): 99 s on 16 vCPUs (Intel Xeon)."]}}